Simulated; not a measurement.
{"formula": "Ag2ZrF8", "space_group": "P-3m1", "property": "relaxed structure and formation energy", "method": {"name": "r²SCAN", "program": "dft", "known_error": "On oxides and halides in our tests, it missed measured formation enthalpies by 0.07 eV per atom and volumes by 1% on average. Its competing phases and elements may have used any of our builds. Put on one zero, their energies agreed within 0.13 meV per atom in nine of ten, but about one magnetic run in fifty ended in another state."}, "notes": ["A learned potential took the relaxation's first steps, and DFT finished it. No distortion of lower symmetry was looked for, except any that an order of spins or orbitals brings, so the crystal may be unstable against one.", "The hull is built from a list of measured and predicted phases of these elements, in the same method. Most of those were relaxed by a learned potential and then loosely by DFT, which in a few left the potential's cell as it was.", "In our tests the cohesive energies of 22 transition metals missed by 0.4 eV per atom on average, and a compound carries its elements' errors in proportion.", "A label such as F1 counts that element's sites, in the structure's order.", "The formation energy is relative to fcc Ag, ω-Zr (lower in r²SCAN than its usual form) and F₂ molecules.", "Our list of phases has no other structure of this formula, so none was compared.", "Its gap is called direct or indirect in the zone of the magnetic cell, which is twice as large as the crystal's primitive cell and folds its bands.", "r²SCAN can choose the wrong magnetic order, or give one to a crystal that really has none."], "caution": "Some of these results are doubtful; see the notes after them.", "structure": {"cell": {"a": 6.789, "c": 4.148}, "sites": [["Ag", "2d", "1/3", "2/3", 0.2633], ["Zr", "1a", 0, 0, 0], ["F", "2d", "1/3", "2/3", 0.7632], ["F", "6i", 0.1456, 0.8544, 0.2547]], "relaxed_in": "r²SCAN", "before_relaxation": {"source": "a calculated one from the Alexandria database", "space_group": "P-3m1", "cell": {"a": 6.904, "c": 4.217}, "sites": [["Ag", "2d", "1/3", "2/3", 0.2559], ["Zr", "1a", 0, 0, 0], ["F", "2d", "1/3", "2/3", 0.7562], ["F", "6i", 0.1456, 0.8544, 0.2529]]}}, "values": {"formation_energy_eV_per_atom": -2.44, "energy_above_hull_meV_per_atom": 124, "cohesive_energy_eV_per_atom": 4.12, "band_gap_eV": 0.88, "gap_is_direct": true, "least_direct_gap_eV": 0.88, "density_g_per_cm3": 4.6, "volume_Å3_per_atom": 15.05, "magnetic_order": "antiferromagnetic", "kind_of_order_is_decided_in_this_method": true, "net_moment_μB_per_formula_unit": 0.0, "dimensions_of_bonding": 3, "is_polar": false, "nearest_neighbours_Å": {"Zr–F": 2.01, "Ag–F": 2.07}, "neighbours": {"Ag": "5 F (2 at 2.07 and 3 at 2.21 Å) [AgF₅ trigonal bipyramid]", "Zr": "6 F at 2.01 Å [ZrF₆ octahedron, angles 85 to 95°]", "F1": "2 Ag at 2.07 Å (180° apart)", "F2": "1 Zr at 2.01 Å and 1 Ag at 2.21 Å (Zr–F–Ag 149°)"}, "lowest_mixture_of_other_formulas": [{"formula": "AgF2", "space_group": "Pbca", "share_of_atoms": 0.545, "formation_energy_eV_per_atom": -1.328, "structure_is_from": "the Materials Project"}, {"formula": "ZrF4", "space_group": "P2_1/c", "share_of_atoms": 0.455, "formation_energy_eV_per_atom": -4.045, "structure_is_from": "the Materials Project"}], "energy_above_that_mixture_meV_per_atom": 124}, "notes_on_the_results": {"notes": ["In a separate calculation of its elastic constants at 0 K, a strain lowered the structure's energy, so it came out mechanically unstable. These values are for it undistorted.", "Through its 5 F, Ag shares corners with 2 Ag (Ag–F–Ag 180°) and 3 Zr. Through its 6 F, Zr shares corners with 6 Ag.", "Without a U, the gap in r²SCAN of a compound with moments on an open d shell can be several times too narrow."]}, "run_times": {"relaxation_and_ground_state": ["The learned potential PET-MAD, first guess at the structure, which DFT may not use (11 atoms): 11 s on 4 vCPUs (Intel Xeon).", "r²SCAN single point, 8 runs (11 atoms): from 9 s (200 k-points, light settings) to 20 s (576 k-points) on 4 vCPUs (AMD EPYC), summing to 1.7 min.", "r²SCAN single point, 6 runs (spin-polarised): from 7 s (22 atoms, 100 k-points, light settings) to 17 s (22 atoms, 126 k-points, light settings) on 16 vCPUs (AMD EPYC), summing to 69 s.", "r²SCAN relaxation, 2 runs (11 atoms, 243 k-points): 8 s (7 steps) and 12 s (spin-polarised, 6 steps) on 16 vCPUs (AMD EPYC).", "r²SCAN single point (22 atoms, 144 k-points, spin-polarised): 43 s on 16 vCPUs (AMD EPYC).", "r²SCAN single point with band energies, 3 runs (22 atoms, 144 k-points, spin-polarised): from 22 s (bands at 42 k-points) to 31 s (bands at 78 k-points) on 16 vCPUs (AMD EPYC), summing to 77 s.", "Together these used 63 vCPU-minutes."]}}